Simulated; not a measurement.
{"formula": "Mn3B7O13F", "space_group": "R3c", "property": "refractive index and optical absorption", "method": {"name": "r²SCAN+U by independent particles, moved to HSE06's gap, without excitons, local fields, phonons or spin–orbit coupling", "program": "dft", "known_error": "We have no test on magnets, and in our tests on 54 other crystals with direct gaps over 1.2 eV, it missed the refractive index measured below the gap by 3% on average."}, "notes": ["In a magnet one shift for all transitions is crude, and those within an ion's own shell, which colour many such crystals, are missing.", "The onsets share the error of HSE06's gap. We have no test on such salts of divalent manganese, and in our tests on ten ionic halides without moments, to which it gave 4 to 6 eV, HSE06 was 1.1 to 2.6 eV narrower than the measured band gap.", "The remaining notes are on the crystal's structure and ground state.", "In our tests on oxides of divalent Mn or Ni, the gap in r²SCAN with a U was mostly too narrow, by up to 1.8 eV.", "r²SCAN+U can choose the wrong magnetic order, or give one to a crystal that really has none."], "caution": "The crystal's structure or ground state is in some doubt; see the notes after the results.", "structure": {"cell": {"a": 8.627, "c": 21.393}, "sites": [["Mn", "18b", 0.0559, 0.527, 0], ["B", "6a", 0, 0, 0.112], ["B", "18b", 0.0057, 0.4995, 0.2595], ["B", "18b", 0.0996, 0.2028, 0.4809], ["O", "6a", 0, 0, 0.4966], ["O", "18b", 0.0008, 0.1588, 0.6145], ["O", "18b", 0.0242, 0.2274, 0.9239], ["O", "18b", 0.0265, 0.4462, 0.6977], ["O", "18b", 0.0729, 0.3771, 0.1379], ["F", "6a", 0, 0, 0.3026]], "relaxed_in": "r²SCAN+U (U = 1.7 eV on Mn)", "starting_structure": "a guess, made by putting other elements into another crystal's structure, and relaxing or resizing it with learned potentials"}, "values": {"refractive_index_at_long_wavelengths": 1.65, "electronic_permittivity": 2.72, "refractive_index_at_589_nm": 1.66, "refractive_index_at_589_nm_by_polarisation": {"across c": 1.67, "along c": 1.64}, "birefringence_at_long_wavelengths": 0.027, "birefringence_at_589_nm": 0.028, "abbe_number": 75, "onset_of_direct_absorption_at_1_per_μm_eV": 6.05, "onset_above_band_gap_eV": 0.8, "onset_of_direct_absorption_at_10_per_μm_eV": 7.39, "direct_absorption_at_589_nm_per_μm": 0, "efficiency_of_an_ideal_solar_cell_0.5_μm_thick_by_direct_absorption_percent": 0.0}, "ground_state": {"method": "r²SCAN+U", "program": "dft", "energy_above_hull_meV_per_atom": 0, "magnetic_order": "antiferromagnetic", "kind_of_order_is_decided_in_this_method": false}, "notes_on_the_results": {"notes": ["Every transition is moved up by 1.10 eV, which makes the least direct gap 5.34 eV, as in HSE06. The band gap in HSE06 is 5.25 eV, and without phonons nothing is absorbed between the two.", "The transition across r²SCAN+U's least direct gap, at Γ, is weak: its Kane energy 2|p|²/m is 0.01 eV, as a mean over polarisations (0.02 across c and 0.00 along c). That is summed over the 2 transitions within about 0.03 eV of the lowest. No transition at that point up to 3.0 eV higher has a mean Kane energy of 1 eV.", "Direct absorption that is under 1 per μm, but can still matter in a thick piece, begins at the least direct gap of 5.34 eV.", "Some polarisation reaches 1 per μm at 5.76 eV, and at 6.19 eV all of them do, a spread of 0.43 eV. By axis, it is first reached at 5.78 eV across c and 6.14 eV along c. In between, the strongest absorption falls back to 0.89 per μm, at 5.98 eV.", "Up to 12 eV, the mean ε₂, smoothed by 0.1 eV, has a peak of 2.4 at 10.8 eV.", "The remaining notes are on the crystal's structure and ground state.", "The magnetic order is undecided, since the lowest states are too close to rank with confidence.", "The gap depends on the order: in r²SCAN+U and on the same k-points, another state, with a net moment of 5.0 μB per formula unit, has a gap that is 0.14 eV narrower."]}, "run_times": {"this_property": ["HSE06 single point with band energies (48 atoms, 16 k-points, bands at 3 k-points, spin-polarised): 2.4 min on 16 vCPUs (AMD EPYC).", "r²SCAN+U single point with independent-particle optics (48 atoms, 108 k-points, 295 bands, k·p interpolation between the k-points, spin-polarised): 9.0 min on 16 vCPUs (AMD EPYC).", "r²SCAN+U single point with independent-particle optics (48 atoms, 108 k-points, 1 k-point for the optics, 102 empty bands, spin-polarised): 3.9 min on 16 vCPUs (AMD EPYC).", "Together these used 4.0 vCPU-hours."]}}